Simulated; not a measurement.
{"formula": "Tl3CdMn2F9", "space_group": "P-3m1", "property": "effective masses", "method": {"name": "r²SCAN+U without spin–orbit coupling or phonons, as the bare bands' conductivity masses, averaged over each edge's carriers at 300 K", "program": "The DFT code and BoltzTraP2 26.3.1"}, "notes": ["A carrier's mass is the harmonic mean over directions.", "The distance to the next band is the least at one k-point, among the states within 0.1 eV of the edge.", "Spin–orbit coupling on its heavy atoms can change the masses markedly.", "The moments are held in their order, which a real crystal may have lost at 300 K. Another order, even of nearly the same energy, can halve or double a heavy mass.", "Values are capped at 50 mₑ. A heavier mass is only rough, and the interpolation's noise can make it far too light.", "These masses can depend strongly on the U, and with the same U two codes differed by a quarter in one of our tests. Real carriers in such a crystal may hop as small polarons, which are left out.", "The remaining notes are on the crystal's structure and ground state.", "In our tests on five chlorides and bromides, the gap in r²SCAN with a U was up to 1.5 eV too narrow. We have tested no fluoride, whose gap may be several eV too narrow.", "With spin–orbit coupling a gap in r²SCAN+U is usually too narrow, so it needn't be nearer the real one than the gap without.", "r²SCAN+U can choose the wrong magnetic order, or give one to a crystal that really has none."], "caution": "Some of these results are doubtful; see the notes after them.", "structure": {"cell": {"a": 6.072, "c": 7.444}, "sites": [["Tl", "1a", 0, 0, 0], ["Tl", "2d", "1/3", "2/3", 0.3347], ["Cd", "1b", 0, 0, 0.5], ["Mn", "2d", "1/3", "2/3", 0.8407], ["F", "3e", 0.5, 0, 0], ["F", "6i", 0.1713, 0.8287, 0.674]], "relaxed_in": "r²SCAN+U (U = 1.7 eV on Mn)", "starting_structure": "a calculated one from the Alexandria database"}, "values": {"electron_mass_mₑ": 0.56, "electron_masses_by_direction_mₑ": {"in the ab plane": 0.57, "along c": 0.54}, "electron_density_of_states_mass_mₑ": 1.3, "effective_density_of_conduction_states_at_300_K_per_cm3": 3.5e+19, "conduction_bottom_at": "L", "distance_to_the_next_conduction_band_of_its_spin_eV": 0.88, "hole_mass_mₑ": 21, "hole_masses_by_direction_mₑ": {"in the ab plane": 15, "along c": "over 50"}, "hole_density_of_states_mass_mₑ": 31, "effective_density_of_valence_states_at_300_K_per_cm3": 4.4e+21, "valence_top_at": "L", "distance_to_the_next_valence_band_of_its_spin_eV": 0.0}, "ground_state": {"method": "r²SCAN+U", "program": "dft", "energy_above_hull_meV_per_atom": 0, "magnetic_order": "antiferromagnetic"}, "notes_on_the_results": {"notes": ["Holes, whose edge lies at L: 15.1 mₑ in the ab plane and 120 along c, with a harmonic mean of 21.4. Their density-of-states mass, with all bands and valleys, is 31.3 mₑ. At the edge's own wavevector, the next band of its spin lies 0.33 eV lower. Among the states within 0.1 eV of the edge, that vertical distance falls to zero.", "The remaining notes are on the crystal's structure and ground state.", "In rougher runs, whose k-points may differ, another magnetic order lies only 1.5 meV per Mn above the one that is given, and has a gap in r²SCAN+U that is about 0.4 eV narrower."], "on_the_method": {"known_error": "We have no test on magnets or on bands as narrow as its holes', whose masses depend strongly on the functional and the U, and whose real carriers often hop as small polarons."}}, "run_times": {"this_property": ["r²SCAN+U single point with band energies, 6 runs (15 atoms, 144 k-points, spin-polarised): from 16 s (bands at 38 k-points) to 2.2 min (bands at 320 k-points) on 16 vCPUs, summing to 5.8 min.", "r²SCAN+U single point with band energies (15 atoms, 144 k-points, bands at 1 k-point, spin-polarised): 29 s on 4 vCPUs (Intel Xeon).", "BoltzTraP2, band interpolation and Boltzmann transport (15 atoms, 6 bands, 583 irreducible k-points): 18 s on 4 vCPUs (Intel Xeon).", "Together these used 97 vCPU-minutes."]}}